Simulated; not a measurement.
{"formula": "ZrCo6Al5", "space_group": "Cmmm", "property": "magnetocrystalline anisotropy and orbital moments", "method": {"name": "r²SCAN with spin–orbit coupling, in the projected form, by second variation, summed by tetrahedra, without the spins' canting", "program": "dft", "known_error": "On 20 ferromagnetic metals in our tests, given their measured structures and orders, it had the measured easy direction for 16 and the anisotropy constant within a factor of two for 10, but another order can reverse its sign. r²SCAN has no unique form for spins that can tilt. On 60 random magnets with small cells, in the DFT code but with smearing, older PAW data and coarser k-meshes, the spin–orbit part in its multicollinear form, which we trust less, differed from the projected form's by a median of 21%, and had the other sign for 6."}, "notes": ["The anisotropy is for 0 K, and includes the dipolar energy. We haven't tested the orbital moments against measurements.", "The remaining notes are on the crystal's structure and ground state.", "r²SCAN puts the magnetic metals Cr, Fe and Co too low in energy beside many of their compounds, so one that has been made can seem unstable, most of all where that element is among its competing phases.", "r²SCAN can give a metal moments that are too large, or that the real one lacks, and can choose the wrong order."], "structure": {"cell": {"a": 4.139, "b": 12.425, "c": 5.738}, "sites": [["Zr", "2a", 0, 0, 0], ["Co", "4l", 0, 0.5, 0.2625], ["Co", "8n", 0, 0.1697, 0.2578], ["Al", "2d", 0, 0, 0.5], ["Al", "4i", 0, 0.3295, 0], ["Al", "4j", 0, 0.3343, 0.5]], "relaxed_in": "r²SCAN", "starting_structure": "a calculated one from the Alexandria database"}, "values": {"anisotropy_constant_MJ_per_m3": 0.03, "anisotropy_energy_meV_per_magnetic_atom": 0.0046, "easy_axis": "b", "hard_axis": "c", "direction_is_clear_of_the_k_point_error": false, "orbital_moments_μB": {"spins along b": {"Co1": 0.027, "Co2": 0.031}, "spins along a": {"Co1": 0.029, "Co2": 0.029}}}, "ground_state": {"method": "r²SCAN", "program": "dft", "energy_above_hull_meV_per_atom": 54, "magnetic_order": "antiferromagnetic"}, "notes_on_the_results": {"notes": ["In the calculated order, spins are opposed in all of the Co1–Co1 pairs at 2.73 Å and in all of the Co2–Co2 pairs at 2.78 Å. An element's sites are numbered as they come in the structure. The real crystal's pattern can be another.", "Spin–orbit coupling is added to the collinear state by second variation. In r²SCAN the spin moments within atomic spheres are Co1 ±0.84, Co2 ±0.84 μB.", "The easiest direction comes out as b. Spins along a cost 0.0046 meV per magnetic atom more, and along c, the hardest, 0.0473. The barrier between the first two is K = 0.030 MJ/m³, to within about 0.082 from the k-points and how they are summed. K is too near its error, so which direction is easier isn't settled.", "In meV per magnetic atom, the energy along a less that along b is made of +0.0038 from spin–orbit coupling in second variation with smearing, +0.0008 from removing the smearing and +0.0000 from the dipolar fields between the atoms (without a sample's shape). Half the change in each element's spin–orbit energy is Zr −0.0010, Co +0.0050, Al +0.0000. That splits what two elements cause together equally between them, and would add up to the first part if second order were exact.", "Orbital moments are means over a site's atoms, projected on orthogonalised (Löwdin) atomic orbitals, in second variation, and positive where parallel to the atom's spin.", "The dipolar part is summed over the spin density of the run without spin–orbit coupling. It leaves out each atom's field on itself, taking an atom to be all the points that lie nearest to it.", "In its projected form, r²SCAN sees the spin density only along the direction that is being tested, so a tilt of the spins away from that direction has no exchange field. Symmetry lets the spins cant when they lie along some of these directions. The projected form leaves out the energy of that canting, which can exceed the whole anisotropy, and reverse its sign.", "The finest k-mesh has 8,505 points. The directions' energies are summed on it by tetrahedra, which have no smearing but converge more slowly with the k-mesh. The density, the spin and orbital moments and the elements' shares have a Gaussian smearing of 0.1 eV. The PAW data and the cutoff, of 561 eV, are the defaults of the DFT code."]}, "run_times": {"this_property": ["r²SCAN single point (12 atoms, 315 k-points, spin-polarised): 67 s on 4 vCPUs (Intel Xeon).", "NumPy and SciPy, dipolar sum over the spin density: 9 s on 4 vCPUs (Intel Xeon).", "r²SCAN single point with force-theorem magnetic anisotropy, continued from the converged state, 2 runs (12 atoms, 315 k-points, spin-polarised): 13 min (2,520-point k-mesh for the non-self-consistent bands) and 28 min (8,505-point k-mesh for the non-self-consistent bands) on 4 vCPUs (Intel Xeon).", "Together these used 2.8 vCPU-hours."]}}